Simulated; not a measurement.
{"formula": "Ba3MgSi2O8", "space_group": "P-3", "property": "relaxed structure and formation energy", "method": {"name": "r²SCAN", "program": "dft", "known_error": "On oxides and halides in our tests, it missed measured formation enthalpies by 0.07 eV per atom and volumes by 1% on average. Its competing phases and elements may have used any of our builds. Put on one zero, their energies agreed within 0.13 meV per atom in nine of ten, but about one magnetic run in fifty ended in another state."}, "notes": ["A learned potential took the relaxation's first steps, and DFT finished it. No distortion of lower symmetry was looked for, except any that an order of spins or orbitals brings, so the crystal may be unstable against one.", "The hull is built from a list of measured and predicted phases of these elements, in the same method. Most of those were relaxed by a learned potential and then loosely by DFT, which in a few left the potential's cell as it was.", "A label such as Ba1 counts that element's sites, in the structure's order.", "The formation energy is relative to bcc Ba, hcp Mg, diamond Si and O₂ molecules.", "Our list of phases has no other structure of this formula, so none was compared.", "The gap in r²SCAN is typically 20 to 30% too narrow, by our tests."], "structure": {"cell": {"a": 9.727, "c": 7.284}, "sites": [["Ba", "1a", 0, 0, 0], ["Ba", "2d", "1/3", "2/3", 0.0085], ["Ba", "6g", 0.0021, 0.3341, 0.6811], ["Mg", "1b", 0, 0, 0.5], ["Mg", "2d", "1/3", "2/3", 0.5178], ["Si", "6g", 0.0093, 0.3379, 0.2427], ["O", "6g", 0.0013, 0.8254, 0.6756], ["O", "6g", 0.0514, 0.3572, 0.0275], ["O", "6g", 0.1562, 0.6656, 0.701], ["O", "6g", 0.1558, 0.4903, 0.3513]], "relaxed_in": "r²SCAN", "before_relaxation": {"source": "a calculated one from the Materials Project", "space_group": "P-3", "cell": {"a": 9.85, "c": 7.373}, "sites": [["Ba", "1a", 0, 0, 0], ["Ba", "2d", "1/3", "2/3", 0.0041], ["Ba", "6g", 0.0024, 0.3347, 0.678], ["Mg", "1b", 0, 0, 0.5], ["Mg", "2d", "1/3", "2/3", 0.5114], ["Si", "6g", 0.0084, 0.337, 0.2411], ["O", "6g", 0.0003, 0.8254, 0.6771], ["O", "6g", 0.0425, 0.3546, 0.0247], ["O", "6g", 0.1557, 0.6663, 0.6959], ["O", "6g", 0.1572, 0.4901, 0.345]]}}, "values": {"formation_energy_eV_per_atom": -3.221, "energy_above_hull_meV_per_atom": 3, "cohesive_energy_eV_per_atom": 6.07, "band_gap_eV": 5.59, "gap_is_direct": true, "least_direct_gap_eV": 5.59, "density_g_per_cm3": 5.18, "volume_Å3_per_atom": 14.21, "magnetic_order": "none", "dimensions_of_bonding": 3, "is_polar": false, "nearest_neighbours_Å": {"Si–O": 1.61, "Mg–O": 2.11, "Ba–O": 2.56}, "neighbours": {"Ba1": "12 O (6 at 2.91 and 6 at 3.26 Å)", "Ba2": "9 O (3 at 2.82, 3 at 2.89 and 3 at 3.03 Å) [3 more O at 3.64 Å]", "Ba3": "9 O at 2.56 to 3.02 Å [1 more O at 3.18 Å]", "Mg1 and Mg2": "6 O at 2.11 to 2.17 Å [MgO₆ octahedron, angles 86 to 92°]", "Si": "4 O (1 at 1.61, 2 at 1.65 and 1 at 1.66 Å) [SiO₄ tetrahedron, angles 107 to 116°]", "O1 and O4": "1 Si at 1.65 to 1.66 Å, 1 Mg at 2.11 to 2.13 Å and 4 Ba at 2.79 to 3.03 Å", "O2": "1 Si at 1.61 Å and 3 Ba (1 at 2.56, 1 at 2.89 and 1 at 3.26 Å)", "O3": "1 Si at 1.65 Å, 1 Mg at 2.17 Å and 3 Ba (2 at 2.80 and 1 at 2.82 Å)"}, "shortest_distances_of_other_pairs_Å": {"Ba–Si": 3.19, "Ba–Mg": 3.44, "Mg–Si": 3.74, "Ba–Ba": 3.97}, "lowest_mixture_of_other_formulas": [{"formula": "Ba2SiO4", "space_group": "Pnma", "share_of_atoms": 0.5, "formation_energy_eV_per_atom": -3.263, "structure_is_from": "the Materials Project"}, {"formula": "Ba2MgSi2O7", "space_group": "P-42_1m", "share_of_atoms": 0.429, "formation_energy_eV_per_atom": -3.221, "structure_is_from": "the Materials Project"}, {"formula": "MgO", "space_group": "Fm-3m", "share_of_atoms": 0.071, "formation_energy_eV_per_atom": -2.973, "structure_is_from": "the Materials Project"}], "energy_above_that_mixture_meV_per_atom": 3}, "notes_on_the_results": {"notes": ["Through its 12 O, Ba1 shares faces with 6 Ba and 2 Mg, edges with 6 Si, and corners with 12 Ba. Through its 9 O, Ba2 shares faces with 3 Ba and 2 Mg, edges with 3 Ba and 3 Si, and corners with 6 Ba and 3 Si. Through its 9 O, Ba3 shares faces with 4 Ba and 2 Mg, edges with 2 Ba, 1 Mg and 4 Si, and corners with 8 Ba and 1 Si. Through its 6 O, Mg1 shares faces with 8 Ba, and corners with 6 Si. Through its 6 O, Mg2 shares faces with 5 Ba, edges with 3 Ba, and corners with 6 Si. Through its 4 O, Si shares edges with 6 Ba, and corners with 2 Ba and 3 Mg.", "The relaxed crystal is itself among the listed phases, one from the Materials Project, and the Materials Project or the COD lists a sample in its space group.", "No moments survive from a start with parallel spins.", "The band gap is direct, at Γ."]}, "run_times": {"relaxation_and_ground_state": ["The learned potential PET-MAD, first guess at the structure, which DFT may not use (42 atoms): 16 s on 4 vCPUs (AMD EPYC).", "r²SCAN single point, 2 runs (42 atoms): 13 s (18 k-points, spin-polarised) and 13 s (80 k-points) on 16 vCPUs (AMD EPYC).", "r²SCAN relaxation (42 atoms, 18 k-points, 6 steps): 18 s on 16 vCPUs (AMD EPYC).", "r²SCAN single point with band energies, 2 runs (42 atoms, 18 k-points): 10 s (bands at 4 k-points) and 13 s (bands at 20 k-points) on 16 vCPUs (AMD EPYC).", "Together these used 19 vCPU-minutes."]}}